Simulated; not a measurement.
{"formula": "SrLaAgGe", "space_group": "F-43m", "property": "optical response and colour of a metal", "method": {"name": "r²SCAN", "program": "dft", "known_error": "In our tests on 21 metals, its reflectance near 633 nm missed the measured one by 4 percentage points in the median, but by 19 to 28 in copper, TiN and AuAl₂, and in an earlier test by 38 in VN."}, "notes": ["The spectrum is that of independent particles, without local fields or spin–orbit coupling. The free electrons' damping isn't calculated, but taken as 0.1 eV. The transitions between bands are smeared by 0.1 eV, and their lifetimes, which would smooth peaks and dips, are left out.", "A reflectance is a flat surface's at normal incidence, and the colour is that of its mirror reflection in daylight. They and ε are means over polarisations. The film is free-standing and has that mean ε, and the sunlight is AM1.5G. The sphere is far smaller than the wavelength, and a value for a range is a mean over photon energy. The dip is the lowest clear local minimum from 390 to 750 nm, and its place is only rough.", "r²SCAN puts the filled d bands of Ag too high, so any transitions from them begin too low, in a true metal by some tenths of an eV. r²SCAN misplaces the f levels of La, so the transitions from or to them are unreliable.", "The lowest plasmon is taken as the first energy at which ε₁ rises through zero with an ε₂ under 2, or under 5 if that zero is sharp. The strongest peak of energy loss can lie far higher. Over 8 eV ε₁ often grazes zero, so the plasmon can be many eV wide, and another zero could have counted. Its energy hasn't been tested against measurement."], "structure": {"cell": {"a": 7.619}, "sites": [["Sr", "4a", 0, 0, 0], ["La", "4b", 0.5, 0.5, 0.5], ["Ag", "4c", 0.25, 0.25, 0.25], ["Ge", "4d", 0.75, 0.75, 0.75]], "relaxed_in": "r²SCAN", "starting_structure": "a calculated one from the Alexandria database"}, "values": {"unscreened_plasma_energy_of_free_electrons_eV": 2.34, "lowest_plasmon_eV": 8.7, "interband_onset_eV": null, "reflectance_percent": {"450 nm": 63, "550 nm": 57, "633 nm": 49, "650 nm": 47}, "permittivity_at_633_nm": {"ε1": 6.9, "ε2": 19}, "dip_in_reflectance": {"wavelength_nm": 670, "reflectance_percent": 47}, "interband_ε2": {"0.5 eV": 48, "0.75 eV": 22, "1 eV": 14, "1.25 eV": 13, "1.5 eV": 25, "2 eV": 20, "3 eV": 7.3, "5 eV": 4.6}, "colour_CIELAB": {"L*": 80, "a*": -5, "b*": -6, "C*": 8}, "sunlight_absorbed_by_an_opaque_piece_percent": 47, "daylight_through_a_10_nm_film_percent": 19, "absorption_of_a_small_sphere_in_water_um2_per_um3": {"400 to 700 nm": 18, "700 to 1350 nm": 5.9}, "mean_interband_ε2_from_800_to_2500_nm": 21}, "ground_state": {"method": "r²SCAN", "program": "dft", "energy_above_hull_meV_per_atom": 106, "magnetic_order": "none"}, "notes_on_the_results": {"notes": ["The mean ε₁ first rises through zero at 0.15 eV, but with an ε₂ of 195 that is too damped to count as a plasmon. The lowest zero that is sharp, or has little loss, is the plasmon at 8.70 eV.", "Up to 8 eV, the mean ε₂ of the transitions between bands has local peaks of 26 at 1.6 eV, 25 at 2.3 eV, 9.1 at 4.0 eV and 7.0 at 5.5 eV. It is already over 1 at 0.3 eV, the lowest energy that is looked at, so no onset is given. A clear window, in which it stays under 1 just above the plasmon, is looked for only where the plasmon lies under 5 eV.", "Between 0.5 and 5 eV, a small sphere of it in water absorbs with its most prominent peak at 4.44 eV, where its cross-section for each volume is 91 μm² per μm³ and ε is −2.2 + 4.9i. The sphere's plasmon needs ε₁ near −3.5 and a small ε₂."]}, "run_times": {"this_property": ["r²SCAN single point with independent-particle optics (4 atoms, 8×8×8 k-mesh, 76 bands, k·p interpolation between the k-points): 22 s on 4 vCPUs (AMD EPYC)."]}}